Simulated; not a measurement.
{"formula": "HfCoCuGa", "space_group": "F-43m", "property": "magnetic ground state among collinear orders", "method": {"name": "r²SCAN", "program": "dft", "known_error": "On metals of V to Ni other than oxides and halides in our tests, it told rightly whether a magnet has a net moment or is an antiferromagnet in 82 of 96, made strong magnets' net moments 14% too large on average, and gave moments to 13 of 22 that have no magnetic order. Its competing phases and elements may have used any of our builds. Put on one zero, their energies agreed within 0.13 meV per atom in nine of ten, but about one magnetic run in fifty ended in another state."}, "notes": ["The moments are spins alone, and a site's is that within a sphere whose radius is about 0.4 of its atom's shortest bond.", "The values with spin–orbit coupling rest on a further run, with no atom moved and the spins started along c. All the others leave it out.", "r²SCAN puts the magnetic metals Cr, Fe and Co too low in energy beside many of their compounds, so one that has been made can seem unstable, most of all where that element is among its competing phases.", "Plain r²SCAN's moments in the antiferromagnetic metals that we tested were about right where the measured ones are large, but 1 to 2 μB too high where those are about 2 μB or less. Plain r²SCAN also gives moments, small or large, to many metals that have no magnetic order."], "caution": "Some of these results are doubtful; see the notes after them.", "values": {"magnetic_order": "antiferromagnetic", "kind_of_order_is_decided_in_this_method": true, "net_moment_μB_per_formula_unit": 0.0, "site_moments_μB": {"Hf": [0.03, -0.03], "Co": [1.41, -1.41]}, "with_spin_orbit": {"sizes_of_spin_moments_μB": {"Co": 1.4}}, "without_it_on_the_same_k_points": {"sizes_of_spin_moments_μB": {"Co": 1.41}}, "list_of_orders": [{"order": "the ground state's order (spins opposed in half of the Co–Co pairs at 4.32 Å and all at 6.11 Å)", "energy_meV_per_magnetic_atom": -64}, {"order": "spins opposed in 2/3 of the Co–Co pairs at 4.32 Å and 1/3 at 6.11 Å", "energy_meV_per_magnetic_atom": -39}, {"order": "spins opposed in 2/3 of the Co–Co pairs at 4.32 Å and none at 6.11 Å", "energy_meV_per_magnetic_atom": -29}, {"order": "parallel spins", "energy_meV_per_magnetic_atom": 0}]}, "structure": {"cell": {"a": 6.101}, "sites": [["Hf", "4a", 0, 0, 0], ["Co", "4c", 0.25, 0.25, 0.25], ["Cu", "4d", 0.75, 0.75, 0.75], ["Ga", "4b", 0.5, 0.5, 0.5]], "relaxed_in": "r²SCAN", "starting_structure": "a calculated one from the Open Quantum Materials Database"}, "ground_state": {"method": "r²SCAN", "program": "dft", "energy_above_hull_meV_per_atom": 86}, "notes_on_the_results": {"notes": ["By their coarse meshes of k-points, the list's energies can be several meV off.", "Spins are opposed in half of the Co–Co pairs at 4.31 Å and in all at 6.10 Å. The spins form alternating (111) layers, 3.5 Å apart.", "This is the lowest state found from five collinear starts. The list's distances and energies, per Co, are from rougher runs with fewer k-points, on the structure relaxed from parallel spins. With the two compared states relaxed and with the full k-points, this state lies 63 meV per Co below parallel spins. The list leaves out the state without moments, which lies at +180.", "In its magnetic order, a distortion strains the crystal by up to 0.5% and shifts atoms by up to 0.02 Å, which is averaged out in the structure that is given."]}}